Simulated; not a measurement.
{"fragment": "Br", "formula": "Br", "covered_by": "Si*, 16 in the cell, or 14.3 a nm²", "face": "Mo(110)", "about": "Part of a network of reactions for the thermal atomic layer deposition of Mo on itself. The slab was cut from the crystal at rev-vdW-DF2's lattice (a = 3.149 Å), and is 6.7 Å thick, with its lowest 50% of atoms held. In rev-vdW-DF2's tests of this slab with Cl, CO and an adatom, a finer k-mesh than the energies' moved an energy of adsorption by up to 0.03 eV (1.5%), a wider cell (where the site was the same) by 0.02 eV (0.8%), and more held layers by 0.02 eV (0.9%), where the percentages are of those energies' mean size. ", "method": "Plane-wave PAW DFT in our DFT code. rev-vdW-DF2 made the structures and vibrations, from starts that learned potentials proposed, and r²SCAN+rVV10, optB88-vdW and RPBE are single points on those structures. optB88-vdW is close kin to rev-vdW-DF2, so their agreement shows little. RPBE has no dispersion, so it binds large fragments too weakly, to the slab and to each other. A star marks what is adsorbed. Energies are electronic, with no zero-point energy unless they say so. PET-MAD ran with D3 dispersion. The slab is Mo64, with its lowest 32 atoms held, in a cell of 1.12 nm² by 25 Å, with a dipole correction. Its k-mesh is 2×2 shifted for structures and 3×3 for energies, which are extrapolated from a Gaussian smearing of 0.2 eV. Each energy had a search for lower electronic states. rev-vdW-DF2's also tested for a magnet, and the other methods have spin only where it found one. In a bond or a structure the slab's atoms are marked (s) and the layer's (l), and z is from the slab's highest atom under the layer alone. Atoms count as bonded within 1.22 times the sum of their covalent radii plus 0.1 Å, and hollows of different stacking aren't told apart. Wavenumbers are with the slab held still, so by the reduced mass the stretch of a bond to one of its atoms is too low, by up to about half where that atom is much the lighter. The layer is held still too, so the stretch of a heavy atom's bond to one of its light atoms can be several times too low. The layer serves as the surface. Its atoms stay near their places in the lowest arrangement found in which all touch the slab, and none of the slab's moves by over about 1.8 Å. Each energy is taken against that layer alone. Whatever the equation names is added to the whole layer. Whether such a layer would form, or last at a process's temperature, isn't tested here.", "the_layer_alone_in_rev-vdW-DF2": {"copies_by_their_bonds": {"Si to 3 Mo": 9, "Si to 4 Mo": 5, "Si to 2 Mo": 2}, "contacts_of_bonding_length_between_copies": {"Si–Si": 26}}, "known_errors": ["Against 9 binding energies of H, O and small molecules on Ru, Rh and Ir, derived from measurements, the mean absolute error was 0.33 eV (29% of the mean size) in rev-vdW-DF2, 0.49 (43%) in r²SCAN+rVV10, 0.33 (29%) in optB88-vdW and 0.29 (25%) in RPBE. In rev-vdW-DF2, all of them were too strong. RPBE's error is mostly that of NH₃ and two alkanes, which it binds too weakly or not at all. In rev-vdW-DF2, 7 differences between them of over 0.2 eV (0.61 on average) were 25% off, and 100% had the right sign. So rev-vdW-DF2 missed our pass mark (0.2 eV and 25%, with differences under 50% off and 85% right in sign). Trends between faces are barely tested. No measured case had a halogen, a precursor or a large ligand, or was on Mo or a compound.", "That check is of clean faces. Among spectators only two values were checked, water's binding among O on Ru and CO's barrier to burning among O on Rh (with 0.44 of a layer, against the measured 0.5), and the mean absolute error was 0.18 eV (20% of the mean size) in rev-vdW-DF2, 0.33 (37%) in r²SCAN+rVV10, 0.18 (21%) in optB88-vdW and 0.27 (30%) in RPBE. These are too few for a pass.", "A lower arrangement may exist. A fragment that is no step's reactant has seldom had such a start.", "Of 161 random states and tops on covered faces, a search twice as long from another seed found one lower by over 0.1 eV for 29 (18%), by 1.12 eV at most, and only a higher one for 25. It found one for 1 of the 2 that had none.", "In 14 random cases with no spin in the narrower cells, VASP's r²SCAN+rVV10 gave the saddles' heights over their two ends within 0.008 eV of this program's on average (1.0% of their mean size), and 0.04 eV at worst."], "search": "The learned potential PET-MAD relaxed 32 starts. Another learned potential relaxed the lowest again, with more starts. DFT relaxed 2 of the proposed structures.", "reaction": "Br(g) → Br*", "its_energy_eV": {"covered": {"rev-vdW-DF2": -2.82, "r²SCAN+rVV10": -2.95, "optB88-vdW": -2.8, "RPBE": -2.27, "range": "0.68 eV, 25% of their mean size (0.15 eV without RPBE)", "signs": "agree"}, "clean": {"rev-vdW-DF2": -4.06, "r²SCAN+rVV10": -4.24, "optB88-vdW": -4.02, "RPBE": -3.45}}, "rise_from_the_clean_face_eV": {"rev-vdW-DF2": 1.24, "r²SCAN+rVV10": 1.29, "optB88-vdW": 1.22, "RPBE": 1.18, "range": "0.11 eV, 9% of their mean size (0.07 eV without RPBE)", "signs": "agree"}, "in_rev-vdW-DF2": {"bonded": "Br to 1 Si", "bonded_on_the_clean_face": "Br to 3 Mo", "bonds_to_the_slab_Å": {"Br1–Si(l)": [2.29]}, "bader_charge_e": -0.61, "work_function_eV": {"the_layer_alone": 4.97, "with_it": 4.92}, "structure_Å": "Br1 0.00 0.00 4.05; Si(l) 0.22 -0.05 1.78"}, "run_times": ["a search for a fragment's layers with the learned potential PET-MAD (89 atoms): 1,412 s on 16 vCPUs (AMD EPYC).", "anneals by molecular dynamics, and relaxations with a learned potential, and not DFT (80 atoms): 109 s on one shared H100.", "relaxations with a learned potential, and not DFT, 2 runs (80 to 81 atoms): 2 to 6 s each on one shared H100.", "rev-vdW-DF2 relaxation of a slab in our DFT code, 7 runs (80 to 81 atoms): 53 to 227 s each on 16 vCPUs (AMD EPYC, Intel Xeon).", "rev-vdW-DF2 single point on a slab in our DFT code, with a search for lower electronic states, 4 runs (80 to 81 atoms): 26 to 808 s each on 16 vCPUs (AMD EPYC, Intel Xeon).", "a search for a fragment's poses with the learned potential PET-MAD (81 atoms): 124 s on 16 vCPUs (Intel Xeon).", "r²SCAN+rVV10 single point on a slab in our DFT code, with a search for lower electronic states, 2 runs (80 to 81 atoms): 241 to 474 s each on 16 vCPUs (Intel Xeon).", "optB88-vdW single point on a slab in our DFT code, with a search for lower electronic states, 2 runs (80 to 81 atoms): 47 to 67 s each on 16 vCPUs (AMD EPYC, Intel Xeon).", "RPBE single point on a slab in our DFT code, with a search for lower electronic states, 2 runs (80 to 81 atoms): 72 to 78 s each on 16 vCPUs (AMD EPYC, Intel Xeon).", "rev-vdW-DF2 force constants of an adsorbate by finite differences in our DFT code (81 atoms): 442 s on 16 vCPUs (Intel Xeon)."]}